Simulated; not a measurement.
{"formula": "Cr4GaSnN2", "space_group": "P-6m2", "property": "magnetocrystalline anisotropy and orbital moments", "method": {"name": "r²SCAN with spin–orbit coupling, in the projected form, by second variation, summed by tetrahedra", "program": "dft", "known_error": "On 20 ferromagnetic metals in our tests, given their measured structures and orders, it had the measured easy direction for 16 and the anisotropy constant within a factor of two for 10, but another order can reverse its sign. r²SCAN has no unique form for spins that can tilt. On 60 random magnets with small cells, in the DFT code but with smearing, older PAW data and coarser k-meshes, the spin–orbit part in its multicollinear form, which we trust less, differed from the projected form's by a median of 21%, and had the other sign for 6. In the projected form, second variation came within 10% of self-consistent runs for 56 of the 58 of those that had both."}, "notes": ["The anisotropy is for 0 K, and includes the dipolar energy. We haven't tested the orbital moments against measurements.", "The remaining notes are on the crystal's structure and ground state.", "r²SCAN can give a metal moments that are too large, or that the real one lacks, and can choose the wrong order.", "r²SCAN's large moments on Cr made several metals' volumes over 5% too large in our tests."], "values": {"anisotropy_constant_MJ_per_m3": 0.021, "anisotropy_energy_meV_per_magnetic_atom": 0.0033, "easy_axis": "c", "direction_is_clear_of_the_k_point_error": false, "orbital_moments_μB": {"spins along c": {"Cr1": -0.014, "Cr2": -0.015}, "spins along a": {"Cr1": -0.004, "Cr2": -0.01}}}, "structure": {"cell": {"a": 3.05, "c": 12.663}, "sites": [["Cr", "2g", 0, 0, 0.323], ["Cr", "2h", "1/3", "2/3", 0.1626], ["Ga", "1a", 0, 0, 0], ["Sn", "1d", "1/3", "2/3", 0.5], ["N", "2i", "2/3", "1/3", 0.2357]], "relaxed_in": "r²SCAN", "starting_structure": "a calculated one from the Open Quantum Materials Database"}, "ground_state": {"method": "r²SCAN", "program": "dft", "energy_above_hull_meV_per_atom": 140, "magnetic_order": "antiferromagnetic"}, "notes_on_the_results": {"notes": ["In the calculated order, spins are opposed in all of the Cr1–Cr2 pairs at 2.69 Å and in none of the Cr1–Cr1 pairs at 3.05 Å. An element's sites are numbered as they come in the structure. The real crystal's pattern can be another.", "Spin–orbit coupling is added to the collinear state by second variation. In r²SCAN the spin moments within atomic spheres are Cr1 ±2.65, Cr2 ±1.72, Ga ±0.06, N ±0.05 μB.", "The easy axis comes out as c. Spins at right angles to it, along a, cost 0.0033 meV per magnetic atom more, so K = 0.0207 MJ/m³, to within about 0.0138 from the k-points and how they are summed. K is too near its error, so which direction is easier isn't settled.", "In meV per magnetic atom, the energy along a less that along c is made of +0.108 from spin–orbit coupling in second variation with smearing, −0.004 from removing the smearing and −0.100 from the dipolar fields between the atoms (without a sample's shape). Half the change in each element's spin–orbit energy is Cr +0.067, Ga +0.006, Sn +0.034, N +0.000. That splits what two elements cause together equally between them, and would add up to the first part if second order were exact.", "Orbital moments are means over a site's atoms, projected on orthogonalised (Löwdin) atomic orbitals, in second variation, and positive where parallel to the atom's spin.", "The dipolar part is summed over the spin density of the run without spin–orbit coupling. It leaves out each atom's field on itself, taking an atom to be all the points that lie nearest to it. With touching spheres as the atoms, it would be −0.097 meV per magnetic atom, in place of −0.100.", "In its projected form, r²SCAN sees the spin density only along the direction that is being tested, so a tilt of the spins away from that direction has no exchange field.", "The finest k-mesh has 2,304 points. The directions' energies are summed on it by tetrahedra, which have no smearing but converge more slowly with the k-mesh. The density, the spin and orbital moments and the elements' shares have a Gaussian smearing of 0.1 eV. The PAW data and the cutoff, of 561 eV, are the defaults of the DFT code."]}, "run_times": {"this_property": ["r²SCAN single point (16 atoms, 288 k-points, spin-polarised): 72 s on 4 vCPUs (Intel Xeon).", "NumPy and SciPy, dipolar sum over the spin density: 12 s on 4 vCPUs (Intel Xeon).", "r²SCAN single point with force-theorem magnetic anisotropy, continued from the converged state, 2 runs (16 atoms, 288 k-points, spin-polarised): 3.2 min and 9.4 min (2,304-point k-mesh for the non-self-consistent bands) on 4 vCPUs (Intel Xeon).", "Together these used 56 vCPU-minutes."]}}